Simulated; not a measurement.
{"formula": "La5Zn4Sn", "space_group": "P4/mmm", "property": "magnetic ground state among collinear orders", "method": {"name": "r²SCAN", "program": "dft", "known_error": "On metals with no moment on V to Ni or in an f shell in our tests, it told rightly whether a magnet has a net moment or is an antiferromagnet in 4 of 7, gave moments to 7 of 18 that have no magnetic order, and made weak magnets' moments several times too large. Its competing phases and elements may have used any of our builds. Put on one zero, their energies agreed within 0.13 meV per atom in nine of ten, but about one magnetic run in fifty ended in another state."}, "notes": ["The moments are spins alone, and a site's is that within a sphere whose radius is about 0.4 of its atom's shortest bond.", "A label such as La1 counts that element's sites, in the structure's order.", "The polarisation is averaged over about 0.1 eV, and is negative since it favours the spin of the negative moments.", "The values leave out spin–orbit coupling."], "caution": "Some of these results are doubtful; see the notes after them.", "structure": {"cell": {"a": 3.761, "c": 19.315}, "sites": [["La", "1a", 0, 0, 0], ["La", "2g", 0, 0, 0.1937], ["La", "2g", 0, 0, 0.3884], ["Zn", "2h", 0.5, 0.5, 0.0985], ["Zn", "2h", 0.5, 0.5, 0.2868], ["Sn", "1d", 0.5, 0.5, 0.5]], "relaxed_in": "r²SCAN", "starting_structure": "a calculated one from the Alexandria database"}, "values": {"magnetic_order": "ferrimagnetic", "kind_of_order_is_decided_in_this_method": false, "net_moment_μB_per_formula_unit": 0.01, "magnetisation_T": 0.0, "site_moments_μB": {"La1": 0.06, "La2": -0.06, "La3": 0.04}, "spin_polarisation_at_fermi_level_percent": -3, "list_of_orders": [{"order": "weak moments", "energy_meV_per_magnetic_atom": 0}, {"order": "no moments", "energy_meV_per_magnetic_atom": 0.6}]}, "ground_state": {"method": "r²SCAN", "program": "dft", "energy_above_hull_meV_per_atom": 54}, "notes_on_the_results": {"notes": ["By their coarse meshes of k-points, the list's energies can be several meV off.", "The magnetic order is undecided, since the lowest states are too close to rank with confidence. The values are for one of them. Spins are opposed in all of the La1–La2 pairs at 3.74 Å and in all of the La2–La3 pairs at 3.76 Å. DFT often gives a metal weak moments that the real one lacks, so this one's may not be real.", "This is the lowest state found from seven collinear starts. The list's distances and energies, per La, are from rougher runs with fewer k-points, on the structure relaxed from parallel spins. With the full k-points, and relaxed only where that promised a gain, the best other state whose large spins aren't parallel, which has no moments, lies 0.7 meV per La higher."]}}